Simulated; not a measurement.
{"formula": "K2NaVI6", "space_group": "R-3", "property": "orbital make-up of the electronic states", "method": {"name": "r²SCAN+U+rVV10 (U = 1 eV on V), with Löwdin's projections of the states", "program": "our DFT code", "known_error": "In our tests on eleven compounds of Cr to Ni, VASP's U, which acts on other orbitals than our DFT code's, gave the d states 1 to 9 points more of the valence edge, in one made the lowest empty state another band's, and moved the d states' centre up by up to 0.4 eV and the anion's p down by up to 0.6 in the five where those were compared, while another choice of orbitals often changes a share by 10 to 60% of itself."}, "notes": ["Our DFT code projects the states on free atoms' orbitals, made orthogonal by Löwdin's method, and our own script averages over energy, so counts and shares are approximate.", "A shell's centre is the mean energy of the middle 80% of its filled states, over all its element's atoms, and its marks are the means around their 10% and 90% points. Its count includes its share of the bonds, so a formally empty shell has one too.", "Energies are from the valence-band top, and states are counted down to −17 eV. A shell may have gaps between its marks, so its centre is a mean and needn't be a level. Weight in a distant band can pull a mark far out, and the centre too.", "The U lowers the filled states of the shell that it acts on and raises the empty ones, so these figures depend on its size.", "The shares of the highest filled and the lowest empty state are means over any states that are degenerate with them. Those within 0.3 eV can differ, since a flatter band nearby can outweigh that state.", "The rest of the states lies in shells that aren't named, such as most elements' outer s, or in no orbital, as between the atoms. Most metals' empty p shells aren't projected on, so their neighbours' counts and shares take in part of that weight.", "These states are calculated without spin–orbit coupling, which would split I 5p.", "The remaining notes are on the crystal's structure and ground state.", "In our tests on five chlorides and bromides, the gap in r²SCAN with a U was up to 1.5 eV too narrow.", "With spin–orbit coupling a gap in r²SCAN+U+rVV10 is usually too narrow, so it needn't be nearer the real one than the gap without.", "r²SCAN+U+rVV10 can choose the wrong magnetic order, or give one to a crystal that really has none."], "caution": "The crystal's structure or ground state is in some doubt; see the notes after the results.", "values": {"filled_shells": {"K 3p": {"electrons_per_atom": 6.0, "centre_eV": -12.98, "lower_mark_eV": -13.0, "upper_mark_eV": -12.9}, "V 3d": {"electrons_per_atom": 3.5, "centre_eV": -1.71, "lower_mark_eV": -2.9, "upper_mark_eV": -0.4}, "I 5p": {"electrons_per_atom": 5.5, "centre_eV": -1.42, "lower_mark_eV": -2.8, "upper_mark_eV": -0.3}}, "shares_within_0.3_eV_of_the_valence_band_top_percent": {"I 5p": 95, "V 3d": 4, "the rest": 1}, "shares_within_0.3_eV_of_the_conduction_band_bottom_percent": {"V 3d": 84, "I 5p": 14, "the rest": 2}, "shares_of_the_highest_filled_state_percent": {"I 5p": 99, "the rest": 1}, "shares_of_the_lowest_empty_state_percent": {"V 3d": 88, "I 5p": 10, "the rest": 2}, "other_spins_edge_below_the_valence_band_top_eV": 0.04, "other_spins_edge_above_the_conduction_band_bottom_eV": 1.29, "top_and_bottom_have_opposite_spins": false}, "structure": {"cell": {"a": 8.306, "c": 19.033}, "sites": [["K", "6c", 0, 0, 0.2597], ["Na", "3a", 0, 0, 0], ["V", "3b", 0, 0, 0.5], ["I", "18f", 0.0283, 0.4301, 0.2492]], "relaxed_in": "r²SCAN+U+rVV10 (U = 1 eV on V)", "starting_structure": "a calculated one from the Alexandria database"}, "ground_state": {"method": "r²SCAN+U+rVV10", "program": "our DFT code", "energy_above_hull_meV_per_atom": 49, "magnetic_order": "ferromagnetic", "kind_of_order_is_decided_in_this_method": false}, "notes_on_the_results": {"notes": ["The highest energy at which K 3p holds most of the states is −12.95 eV, and the next band begins 0.70 eV above that.", "The remaining notes are on the crystal's structure and ground state.", "The magnetic order is undecided, since the lowest states are too close to rank with confidence. The spins lie 8.0 Å or more apart and hardly couple, so they would be paramagnetic at all but the lowest temperatures.", "The gap depends on the order: in r²SCAN+U+rVV10 and on the same k-points, another state, with opposed spins and no net moment, has a gap that is 0.07 eV wider.", "The electrons with a U may settle in several states, and this is the lowest that a search found in this cell."]}, "run_times": {"this_property": ["Our DFT code, r²SCAN+U+rVV10 single point with density of states (10 atoms, 5×5×5 k-mesh, 9×9×9 k-mesh for the density of states, spin-polarised): 98 s on 16 vCPUs (Intel Xeon)."]}}